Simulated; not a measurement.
{"formula": "Cu2MgO4", "space_group": "I4_1/a", "property": "infrared spectrum", "method": {"name": "r²SCAN, from the harmonic vibrations at Γ and the Born charges", "program": "dft", "known_error": "In our tests of r²SCAN on 200 measured infrared and Raman lines of 41 crystals, half of the frequencies were within 1.6% and nine in ten within 7%, soft ones worst, but no intensity was compared with a measurement."}, "notes": ["By symmetry, the optical modes are 3Ag + 4Bg + 4Eg, seen in Raman spectra alone; 6Au + 6Eu, seen in infrared spectra alone; and 6Bu, seen in neither.", "The lines are at their harmonic, transverse frequencies. Stability away from Γ wasn't calculated. Only some are described one by one, mostly the strongest. Intensities are areas, averaged over directions and for a mole of the formula as it's written. A relative one has the largest as 100, and is null where symmetry forbids the line. Brackets give the direction of the field that is absorbed. Only the main shares of the kinetic energy are given. A line with no motion named may still stretch bonds.", "The remaining notes are on the crystal's structure and ground state.", "In our tests on oxides and fluorides of Cu or Ag that is beyond divalent, the gap in r²SCAN was typically 45 to 65% narrower than HSE06's, which may itself be too wide."], "caution": "Some of these results are doubtful; see the notes after them.", "structure": {"origin_choice": 2, "cell": {"a": 5.369, "c": 9.312}, "sites": [["Cu", "8c", 0, 0, 0], ["Mg", "4b", 0, 0.25, 0.625], ["O", "16f", 0.1568, 0.0468, 0.8272]], "relaxed_in": "r²SCAN", "starting_structure": "a calculated one from the Materials Project"}, "values": {"infrared_active_lines": 12, "strongest_line_cm-1": 674, "its_intensity_km_per_mol": 673, "total_intensity_km_per_mol": 2651, "highest_polar_longitudinal_frequency_cm-1": 708, "lines": [{"frequency_cm-1": 128, "symmetry": "Au (∥ c)", "relative_intensity": 33, "raman_active": false, "kinetic_energy": "Mg 86%"}, {"frequency_cm-1": 242, "symmetry": "Eu (⊥ c)", "relative_intensity": 24, "raman_active": false, "kinetic_energy": "Cu 51%, Mg 37%"}, {"frequency_cm-1": 292, "symmetry": "Eu (⊥ c)", "relative_intensity": 35, "raman_active": false, "kinetic_energy": "Cu 48%, Mg 34%, O 19%"}, {"frequency_cm-1": 379, "symmetry": "Eu (⊥ c)", "relative_intensity": 36, "raman_active": false, "kinetic_energy": "O 86%"}, {"frequency_cm-1": 426, "symmetry": "Au (∥ c)", "relative_intensity": 11, "raman_active": false, "kinetic_energy": "O 81%, Cu 19%"}, {"frequency_cm-1": 586, "symmetry": "Eu (⊥ c)", "relative_intensity": 62, "raman_active": false, "kinetic_energy": "O 65%, Cu 35%", "motion": "stretches Cu–O"}, {"frequency_cm-1": 612, "symmetry": "Au (∥ c)", "relative_intensity": 7, "raman_active": false, "kinetic_energy": "O 63%, Cu 37%", "motion": "stretches Cu–O"}, {"frequency_cm-1": 674, "symmetry": "Eu (⊥ c)", "relative_intensity": 100, "raman_active": false, "kinetic_energy": "O 79%, Cu 21%", "motion": "stretches Cu–O"}, {"frequency_cm-1": 681, "symmetry": "Au (∥ c)", "relative_intensity": 84, "raman_active": false, "kinetic_energy": "O 79%, Cu 21%", "motion": "stretches Cu–O"}, {"frequency_cm-1": 707, "symmetry": "Bu", "relative_intensity": null, "raman_active": false, "kinetic_energy": "O 86%", "motion": "stretches Cu–O"}], "all_absorbing_lines_cm-1": [128, 185, 198, 217, 242, 292, 379, 426, 586, 612, 674, 681], "their_relative_intensities": [33, 0, 1, 0, 24, 35, 36, 11, 62, 7, 100, 84]}, "ground_state": {"method": "r²SCAN", "program": "dft", "energy_above_hull_meV_per_atom": 11, "magnetic_order": "none"}, "notes_on_the_results": {"notes": ["The second strongest line, at 681 cm⁻¹, is 84% as strong as the strongest, so a small error could make them change places.", "The Born charges, as means over directions and each element's atoms, are 1.60 for Cu, 2.38 for Mg and −1.39 for O.", "The remaining notes are on the crystal's structure and ground state.", "The crystal's relaxation moved far from the starting structure."]}, "run_times": {"this_property": ["r²SCAN DFPT Γ-point phonons, permittivity and Born charges with their ground state (14 atoms, 6×6×6 k-mesh, 6×6×6 k-mesh for the field's response in a reduced basis): 12 min on 16 vCPUs (AMD EPYC)."]}}